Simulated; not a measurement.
{"formula": "C10H8N2O8Se2V2", "space_group": "P-1", "property": "Bader charges", "method": {"name": "r²SCAN+rVV10, with Bader's analysis of the density", "program": "our DFT code", "known_error": "In our tests on over 100 crystals, our DFT code's and VASP's mean charges of an element differed by 0.01 e in the median, and by about 0.3 e at most, in perchlorates, where our DFT code's match a calculation with all the electrons."}, "notes": ["Sites are numbered by element in the order of the structure's list, and are given only where an element's atoms differ by 0.05 e or more.", "A Bader charge is not an oxidation state: in a salt it's usually smaller, and in an alloy it also counts how the atoms share the space.", "Our own script averages the atoms' charges, and gives any maximum of the density on a bond between two like atoms of a non-metal or metalloid to those atoms.", "The remaining notes are on the crystal's structure and ground state.", "Without a U, the gap in r²SCAN+rVV10 of a compound with moments on an open d shell can be several times too narrow.", "r²SCAN+rVV10 can choose the wrong magnetic order, or give one to a crystal that really has none."], "values": {"mean_charges_e": {"N": -1.36, "H": 0.11, "V": 2.08, "C": 0.21, "O": -1.07, "Se": 2.09}, "charges_of_unlike_sites_e": {"C1": 0.51, "C2": 0.5, "C3": 0.51, "C4": 0.5, "C5": -0.01, "C6": -0.01, "C7": 0.0, "C8": 0.0, "C9": 0.02, "C10": 0.02, "O1": -1.14, "O2": -1.14, "O3": -1.13, "O4": -1.13, "O5": -0.86, "O6": -0.87, "O7": -1.14, "O8": -1.14}, "mean_basin_volumes_Å3": {"N": 13.1, "H": 5.9, "V": 8.2, "C": 10.3, "O": 15.8, "Se": 15.7}}, "structure": {"cell": {"a": 7.048, "b": 10.835, "c": 10.909, "alpha": 115.17, "beta": 106.62, "gamma": 93.54}, "sites": [["N", "2i", 0.0134, 0.3064, 0.1138], ["N", "2i", 0.0319, 0.804, 0.5731], ["H", "2i", 0.0429, 0.4045, 0.5774], ["H", "2i", 0.1028, 0.8951, 0.9362], ["H", "2i", 0.1355, 1.0095, 0.7279], ["H", "2i", 0.1559, 0.5074, 0.1788], ["H", "2i", 0.2266, 0.0616, 0.178], ["H", "2i", 0.2843, 0.544, 0.528], ["H", "2i", 0.472, 0.9786, 0.8431], ["H", "2i", 0.4962, 0.4801, 0.2892], ["V", "2i", 0.2594, 0.1738, 0.5334], ["V", "2i", 0.2687, 0.6784, 0.0094], ["C", "2i", 0.035, 0.1839, 0.1137], ["C", "2i", 0.0738, 0.676, 0.5186], ["C", "2i", 0.1754, 0.9084, 0.6876], ["C", "2i", 0.1788, 0.4094, 0.1787], ["C", "2i", 0.2196, 0.16, 0.1753], ["C", "2i", 0.2567, 0.6483, 0.5776], ["C", "2i", 0.3637, 0.8894, 0.7508], ["C", "2i", 0.3693, 0.3933, 0.2418], ["C", "2i", 0.3931, 0.2659, 0.2399], ["C", "2i", 0.4077, 0.7571, 0.6962], ["O", "2i", 0.1631, 0.231, 0.6942], ["O", "2i", 0.1646, 0.7536, 0.1656], ["O", "2i", 0.1953, 0.9968, 0.3651], ["O", "2i", 0.1978, 0.4909, 0.8555], ["O", "2i", 0.3893, 0.2974, 0.5307], ["O", "2i", 0.4098, 0.79, 0.9969], ["O", "2i", 0.4725, 0.1036, 0.6363], ["O", "2i", 0.4723, 0.6144, 0.126], ["Se", "2i", 0.2858, 0.3509, 0.8697], ["Se", "2i", 0.2848, 0.8487, 0.3491]], "relaxed_in": "r²SCAN+rVV10", "starting_structure": "a measured one from the Crystallography Open Database"}, "ground_state": {"method": "r²SCAN+rVV10", "program": "our DFT code", "energy_above_hull_meV_per_atom": 292, "magnetic_order": "antiferromagnetic"}, "run_times": {"this_property": ["Our DFT code, r²SCAN+rVV10 single point with Bader charges (128 atoms, 48 k-points, spin-polarised): 18 min on 16 vCPUs (AMD EPYC)."]}}